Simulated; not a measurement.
{"formula": "CsSCN", "space_group": "Pnma", "property": "sound speeds, the Debye temperature, and rough estimates of the thermal conductivity", "method": {"name": "Christoffel's equation for sound, starting from the crystal as relaxed in r²SCAN+rVV10", "program": "dft", "run_in": "r²SCAN+rVV10", "by_quantity": ["Debye temperature, longitudinal speed of sound, transverse speed of sound: r²SCAN+rVV10, from the elastic constants"], "in_general": "The elastic constants, from strained cells in the ground state's own method, give the speeds and the Debye temperature. Cahill's model gives the conductivity of a glass, and Slack's formula a rough one for the crystal, with no scattering calculated and the anharmonicity guessed from Poisson's ratio. In our test on 51 measured crystals, with r²SCAN's elastic constants, Slack's was typically off by a factor of 2.6, either way. The ground state's own program gives the stresses. Our own scripts fit the elastic constants to them, and apply the published formulas."}, "caution": "Some of these results are doubtful; see the notes after them.", "values": {"longitudinal_sound_speed_of_a_polycrystal_in_km/s": 2.8, "shear_sound_speed_of_a_polycrystal_in_km/s": 1.39, "Debye_mean_of_the_sound_speeds_in_km/s": 1.51, "highest_sound_speed_in_any_direction_in_km/s": 3.34, "lowest_sound_speed_in_any_direction_in_km/s": 1.02, "acoustic_impedance_of_a_polycrystal_in_MRayl": 8.7, "Debye_temperature_from_the_elastic_constants_in_K": 152, "least_lattice_thermal_conductivity_at_300_K_by_Cahill's_model_in_W/(m_K)": 0.35, "lattice_thermal_conductivity_at_300_K_by_Slack's_formula_in_W/(m_K)": 0.2}, "structure": {"cell": {"a": 7.885, "b": 6.186, "c": 8.346}, "sites": [["Cs", "4c", 0.1768, 0.25, 0.1094], ["C", "4c", 0.1697, 0.25, 0.5605], ["N", "4c", 0.2845, 0.25, 0.4698], ["S", "4c", 0.0153, 0.25, 0.6906]], "relaxed_in": "r²SCAN+rVV10", "starting_structure": "a calculated one from the Materials Project"}, "notes_on_the_results": {"notes": ["Sound, from the elastic constants by the DFT code's r²SCAN+rVV10: in a polycrystal 2.80 km/s lengthwise and 1.39 in shear, from a bulk modulus of 16.5 GPa, a shear modulus of 6.0 GPa and a density of 3.12 g/cm³. Its acoustic impedance is 8.7 MRayl.", "The three waves' speeds in km/s are 2.60, 1.78 and 1.15 along a; 3.09, 1.15 and 1.02 along b; 3.30, 1.78 and 1.02 along c. Over all directions they range from 1.02 to 3.34.", "Debye temperature: 152 K, from a mean speed of 1.51 km/s, which is over the single crystal's directions and weights the slowest waves most.", "Cahill's model gives 0.35 W/(m K) at 300 K for the conductivity that its lattice would have as a glass, which is roughly the least that it could have.", "Slack's formula gives 0.19 W/(m K) at 300 K, for 16 atoms in the primitive cell and a Grüneisen parameter of 2.04, which is only guessed from Poisson's ratio, 0.34. No scattering of phonons was calculated. That is under the value for a glass, so one of the two estimates has failed here."]}, "run_times": {"this_calculation": ["r²SCAN+rVV10 relaxation in a fixed cell for the elastic constants, 7 runs (16 atoms, 48 k-points): from 8 s to 28 s (both of those: 4 steps) on 16 vCPUs, summing to 99 s."]}}